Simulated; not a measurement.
{"formula": "CoB2O4", "space_group": "C2/c", "property": "altermagnetism and spin splitting", "method": {"name": "r²SCAN+U (U = 2.3 eV on Co)", "program": "dft", "known_error": "Its classing of a given order agreed with a second analysis for all 137 antiferromagnets in our tests, so it is as sure as the calculated order and structure."}, "notes": ["The remaining notes are on the crystal's structure and ground state.", "In our tests on oxides, the gap in r²SCAN with a U missed measured ones by 0.5 eV on average, and was about as often too wide as too narrow.", "r²SCAN+U can choose the wrong magnetic order, or give one to a crystal that really has none."], "structure": {"cell": {"a": 9.354, "b": 5.616, "c": 4.429, "beta": 108.42}, "sites": [["Co", "4e", 0, 0.1568, 0.25], ["B", "8f", 0.1865, 0.3922, 0.875], ["O", "8f", 0.139, 0.4131, 0.533], ["O", "8f", 0.1448, 0.1527, 0.9781]], "relaxed_in": "r²SCAN+U (U = 2.3 eV on Co)", "starting_structure": "a calculated one from the Materials Project"}, "values": {"is_altermagnet": false, "largest_spin_moment_within_a_sphere_μB": 2.62}, "ground_state": {"method": "r²SCAN+U", "program": "dft", "energy_above_hull_meV_per_atom": 47, "magnetic_order": "antiferromagnetic"}, "notes_on_the_results": {"notes": ["In the calculated order, spins are parallel out to 4.45 Å, and opposed in all of the Co–Co pairs at 4.62 Å and in all at 5.46 Å. The real crystal's pattern can be another.", "It isn't an altermagnet, since a translation takes one spin's atoms to the other's, which makes the two spins' bands the same at every k-point. None of the orders that were searched is one."]}}